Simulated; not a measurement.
{"formula": "Fr3IrH6", "space_group": "Fm-3m", "property": "Mössbauer parameters", "of": {"nucleus": "193Ir"}, "method": {"name": "r²SCAN", "program": "dft", "known_error": "In our tests its isomer shifts missed 7 measured ones by 0.12 mm/s on average, of a range of 2.5, but none was in an alloy."}, "notes": ["The parameters are for atoms at rest. They are calculated with harder PAW data than usual. Velocities are for the γ ray of 73 keV.", "The isomer shift is against Ir metal, from the density at the nucleus by a straight line that is fitted to the measured shifts of 7 sites. So few sites make the known error itself unsure, and five of them are complex ions, which we calculated in salts of our own choice.", "The values leave out spin–orbit coupling.", "The remaining notes are on the crystal's structure and ground state.", "Nearly all the compounds of Fr from which the hull is built are copies of like elements' compounds, so a missing competing phase is likelier than usual.", "The gap in r²SCAN is typically 20 to 30% too narrow, by our tests.", "With spin–orbit coupling a gap in r²SCAN is usually too narrow, so it needn't be nearer the real one than the gap without."], "values": {"sites": {"Ir": {"isomer_shift_mm_per_s": 0.01, "quadrupole_splitting_mm_per_s": 0}}}, "structure": {"cell": {"a": 9.285}, "sites": [["Fr", "4a", 0, 0, 0], ["Fr", "8c", 0.25, 0.25, 0.25], ["Ir", "4b", 0.5, 0.5, 0.5], ["H", "24e", 0.319, 0, 0]], "relaxed_in": "r²SCAN", "starting_structure": "a guess, made by putting other elements into another crystal's structure, with its cell estimated from like compounds, by learned potentials and a fit to DFT's volumes"}, "ground_state": {"method": "r²SCAN", "program": "dft", "energy_above_hull_meV_per_atom": 0, "magnetic_order": "none"}, "notes_on_the_results": {"notes": ["By Löwdin's projections, Ir's d orbitals hold 8.15 electrons. These counts move charge from anions to cations, so they compare only between sites with like neighbours, and to about 0.03 electron."]}, "run_times": {"this_property": ["r²SCAN single point with electric field gradients (10 atoms, 6×6×6 k-mesh, 800 eV cutoff): 10 s on 4 vCPUs (Intel Xeon).", "r²SCAN single point (10 atoms, 6×6×6 k-mesh): 7 s on 4 vCPUs (Intel Xeon).", "Together these used 68 vCPU-seconds."]}}